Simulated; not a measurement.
{"formula": "LaYAl6", "space_group": "R3m", "property": "optical response and colour of a metal", "method": {"name": "r²SCAN", "program": "dft", "known_error": "In our tests on 21 metals, its reflectance near 633 nm missed the measured one by 4 percentage points in the median, but by 19 to 28 in copper, TiN and AuAl₂, and in an earlier test by 38 in VN."}, "notes": ["The spectrum is that of independent particles, without local fields or spin–orbit coupling. The free electrons' damping isn't calculated, but taken as 0.1 eV. The transitions between bands are smeared by 0.1 eV, and their lifetimes, which would smooth peaks and dips, are left out.", "A reflectance is a flat surface's at normal incidence, and the colour is that of its mirror reflection in daylight. They and ε are means over polarisations. The film is free-standing and has that mean ε, and the sunlight is AM1.5G. The sphere is far smaller than the wavelength, and a value for a range is a mean over photon energy.", "r²SCAN misplaces the f levels of La, so the transitions from or to them are unreliable.", "The lowest plasmon is taken as the first energy at which ε₁ rises through zero with an ε₂ under 2, or under 5 if that zero is sharp. The strongest peak of energy loss can lie far higher. Over 8 eV ε₁ often grazes zero, so the plasmon can be many eV wide, and another zero could have counted. Its energy hasn't been tested against measurement."], "caution": "The crystal's structure or ground state is in some doubt; see the notes after the results.", "values": {"unscreened_plasma_energy_of_free_electrons_eV": 3.4, "least_unscreened_plasma_energy_over_polarisations_eV": 3.09, "polarisation_of_plasmon_and_onset": "along c", "lowest_plasmon_eV": 14.01, "interband_onset_eV": null, "reflectance_percent": {"450 nm": 65, "550 nm": 63, "633 nm": 62, "650 nm": 62}, "permittivity_at_633_nm": {"ε1": -2.2, "ε2": 31}, "interband_ε2": {"0.5 eV": 57, "0.75 eV": 34, "1 eV": 37, "1.25 eV": 39, "1.5 eV": 38, "2 eV": 31, "3 eV": 16, "5 eV": 8.4}, "plasmonic_quality_−ε1/ε2_at_633_nm": 0.07, "colour_CIELAB": {"L*": 83, "a*": -1, "b*": -2, "C*": 2}, "sunlight_absorbed_by_an_opaque_piece_percent": 37, "daylight_through_a_10_nm_film_percent": 14, "width_of_hyperbolic_range_eV": 0.0, "absorption_of_a_small_sphere_in_water_um2_per_um3": {"400 to 700 nm": 11, "700 to 1350 nm": 3.6}, "mean_interband_ε2_from_800_to_2500_nm": 39}, "structure": {"cell": {"a": 6.425, "c": 41.934}, "sites": [["La", "3a", 0, 0, 0], ["La", "3a", 0, 0, 0.1083], ["La", "3a", 0, 0, 0.5007], ["Y", "3a", 0, 0, 0.3922], ["Y", "3a", 0, 0, 0.6081], ["Y", "3a", 0, 0, 0.8936], ["Al", "9b", 0.1379, 0.8621, 0.7213], ["Al", "9b", 0.1391, 0.8609, 0.2224], ["Al", "9b", 0.1582, 0.8418, 0.8344], ["Al", "9b", 0.1639, 0.8361, 0.3331], ["Al", "9b", 0.1937, 0.8063, 0.4447], ["Al", "9b", 0.1942, 0.8058, 0.9449]], "relaxed_in": "r²SCAN", "starting_structure": "a guess, made by putting other elements into another crystal's structure, and relaxing or resizing it with learned potentials"}, "ground_state": {"method": "r²SCAN", "program": "dft", "energy_above_hull_meV_per_atom": 45, "magnetic_order": "none"}, "notes_on_the_results": {"notes": ["The free electrons' plasma energy is 3.40 eV (3.1 across c and 4.0 along c). The plasmon is given for light polarised along c, where the crystal conducts best. That polarisation's ε₁ first rises through zero at 1.05 eV, but with an ε₂ of 35 that is too damped to count as a plasmon. The lowest zero that is sharp, or has little loss, is the plasmon at 14.01 eV.", "For light polarised along c, the ε₂ of the transitions between bands is already over 1 at 0.3 eV, the lowest energy that is looked at, so no onset is given. A clear window, in which it stays under 1 just above the plasmon, is looked for only where the plasmon lies under 5 eV.", "The absorption of a small sphere of it in water has no strong, clear peak between 0.5 and 5 eV, but rises to 62 μm² per μm³ by 5 eV. The sphere's plasmon needs ε₁ near −3.5 and a small ε₂.", "From 0.74 eV to 1.04 eV, ε₁ is negative for one polarisation and positive for another, and that is the widest of several such stretches. But to count as hyperbolic it has to be larger in size than ε₂ in both, and no such range is 0.05 eV wide. Within that stretch it comes nearest at 0.81 eV, where ε is 7.6 + 33i across c and −9.4 + 39i along c.", "The remaining notes are on the crystal's structure and ground state.", "Another structure of this formula, one built by analogy with a form of PrYAl₆, in space group P-6m2, lies 30 meV per atom below the crystal."]}, "run_times": {"this_property": ["r²SCAN single point with independent-particle optics (24 atoms, 196 k-points, 255 bands, k·p interpolation between the k-points): 98 s on 16 vCPUs (AMD EPYC)."]}}